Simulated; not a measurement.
{"material": "amorphous SiO₂/largely crystalline HfO₂ with an oxide layer of 75% Mg and 25% V", "family": "dipole layers between amorphous silica and largely crystalline hafnia", "design": {"dopant": "V", "codopant": "Mg", "share": 75}, "added_cations_1e14_per_cm2": {"Mg": 5.44, "V": 1.81}, "method": "Learned potentials made this structure. NEP89 quenched the two films, and PET-MAD relaxed them, and then, with every mass set to 25 u, melted the middle of the stack at 5000 K, held it at 3200 K for 4.5 ps, cooled it to 1400 K in 9 ps and then to 100 K, and relaxed it. r²SCAN at 500 eV (PAW, Γ point, dipole correction) then relaxed it for up to 12 steps, towards 0.12 eV/Å. Atoms tagged 0 stayed where the potentials put them, and those tagged 2 moved as one body. The undoped stacks' and crystalline oxides' values were calculated beforehand in the DFT code, with the same PAW files. A threshold shift is the vacuum step of a blank, which is the same stack with a layer of HfO₂, less this stack's.", "check_against_measurements": "This method missed its check: for six elements, differences between mean shifts were 0.32 V off, where 0.25 was allowed and predicting no change gives 0.44. That supports a large change's direction, and not its size. The other quantities are unchecked. No measured shift was compared for V.", "limits": "There is no silicon channel, gate metal or fixed charge, and the layer was put at the interface by hand. The potentials have no explicit long-range electrostatics. PET-MAD's energies favour large dipoles more than r²SCAN's do, so it probably exaggerates differences between layers. The slab's free faces can set its gap. The melt's height is fixed by an assumed volume for each oxide, which the added thickness mostly repeats.", "note": "This is one small glass. Its step scatters from glass to glass by 0.6 to 1.2 V, depending on the layer, so only the mean of many is a prediction. A state's shares are as the DFT code divides it among the atoms, and another division would give other shares.", "zero_of_the_shifts": "The blank only adds HfO₂ to HfO₂, which should shift nothing, yet its vacuum step lies 0.26 ± 0.05 V from that of the stack with no layer, for an unknown cause. So the zero of these shifts is unsure by about that much, and those from the blank were mostly more negative than the measured ones.", "threshold_shift_of_all_cells_V": {"mean": -0.298, "standard_error": 0.081, "cells": 127, "mean_from_the_stack_with_no_layer": -0.029}, "r2SCAN": {"vacuum_step_hafnia_less_silica_eV": -1.526, "slab_gap_eV": 2.261, "highest_filled_state_shares": {"O": 0.95, "Si": 0.03, "Hf": 0.01, "Mg": 0.01, "V": 0.0}, "lowest_empty_state_shares": {"O": 0.26, "Si": 0.0, "Hf": 0.02, "Mg": 0.0, "V": 0.71}, "threshold_shift_V": -0.315, "largest_force_left_eV_per_angstrom": 0.091, "dopants": {"Mg": {"effective_coordination_number": 4.41, "oxygen_bond_angstrom": 2.063, "share_of_its_oxygens_on_Si": 0.33, "share_of_its_oxygens_on_Hf": 0.71}, "V": {"effective_coordination_number": 3.98, "oxygen_bond_angstrom": 1.758, "share_of_its_oxygens_on_Si": 0.0, "share_of_its_oxygens_on_Hf": 0.67}}, "Si_O_Si_bridges": 45, "oxygens_on_one_Si": 6, "O_O_bonds": 0}, "structure_from_the_learned_potentials": {"cell_angstrom": [10.5, 10.5, 29.0], "elements": "O Si O Si O O Si Si O Si O Si O O O O Si O O O O Si Si O O O Si O O O O O Si O O O O Si O O O O Si O O Si Si Si O O O Si O O Si O O O O O O Si Si O O O O O Si Si Si Si O Hf O O Hf O O O Hf Hf O O O Hf O Hf O Hf O O Hf O O O O Hf O O O O O Hf Hf O O Hf Hf O O Hf Hf O Hf O O Hf O O O O O O O O Hf O Hf O Hf O O O O O O Hf O O O Hf Hf Hf O O O Mg O O Mg O Mg Mg V O Mg O V O O Mg O", "tags": "0011100001111100010101111001100101010111011010111111001101100000000000111122222221121211112122221211111121212222222221211112222111221212111121111111111111111111111", "positions_angstrom": [[10.264, 2.8, 5.59], [2.263, 7.018, 7.135], [2.823, 3.183, 13.693], [8.438, 1.647, 11.124], [3.309, 9.125, 10.435], [3.798, 2.827, 8.38], [10.419, 5.594, 7.63], [8.931, 3.667, 6.099], [3.517, 6.931, 6.132], [4.512, 6.725, 12.359], [5.736, 2.03, 9.735], [4.192, 2.489, 9.913], [7.462, 4.796, 12.487], [5.523, 10.249, 11.011], [2.628, 7.058, 8.715], [5.298, 7.05, 7.956], [6.586, 6.3, 8.548], [9.426, 1.17, 12.28], [7.691, 7.498, 8.613], [8.617, 6.649, 10.889], [1.378, 5.684, 6.952], [10.409, 10.493, 12.749], [4.396, 9.41, 13.872], [9.234, 2.628, 10.135], [0.745, 10.209, 11.378], [4.754, 1.205, 6.438], [3.985, 2.627, 6.775], [7.821, 0.518, 10.121], [0.918, 0.448, 13.939], [5.816, 10.239, 8.409], [1.142, 0.468, 6.221], [4.002, 8.021, 13.153], [9.658, 3.0, 8.66], [3.743, 0.064, 12.821], [2.437, 2.69, 6.227], [4.046, 5.356, 13.091], [10.167, 6.987, 8.407], [7.214, 5.95, 11.396], [3.955, 3.572, 11.111], [5.894, 9.56, 14.348], [7.506, 3.908, 5.313], [1.165, 7.868, 10.555], [6.256, 0.492, 9.769], [3.308, 9.922, 7.531], [9.078, 4.836, 17.36], [5.055, 7.336, 6.368], [0.533, 9.303, 10.056], [9.03, 7.463, 9.509], [6.461, 5.567, 9.994], [7.26, 2.348, 11.915], [9.461, 8.954, 9.917], [4.024, 3.755, 12.754], [1.452, 8.335, 6.627], [1.031, 9.946, 8.627], [2.722, 7.64, 10.189], [3.341, 1.196, 10.437], [5.306, 8.948, 6.145], [3.649, 6.625, 10.994], [6.109, 6.938, 12.111], [5.923, 6.235, 5.503], [10.247, 4.506, 8.813], [1.723, 9.815, 7.205], [6.281, 4.722, 6.074], [6.855, 5.044, 7.563], [4.933, 3.802, 6.146], [8.547, 2.899, 7.482], [9.44, 5.187, 6.409], [0.447, 2.175, 8.075], [0.943, 2.064, 6.506], [4.836, 10.209, 7.103], [3.922, 10.394, 11.187], [7.031, 3.345, 13.177], [4.21, 4.386, 16.195], [10.232, 10.301, 15.614], [0.603, 6.479, 23.624], [0.598, 8.92, 23.685], [9.352, 2.532, 23.262], [2.348, 6.528, 21.665], [4.098, 6.478, 23.622], [2.35, 1.28, 21.681], [2.349, 7.774, 23.254], [2.26, 6.368, 19.494], [0.51, 1.578, 16.197], [9.349, 9.253, 21.872], [1.776, 6.706, 17.592], [5.852, 2.532, 23.263], [4.165, 10.476, 20.089], [5.923, 6.857, 19.505], [5.939, 5.677, 17.796], [2.5, 9.439, 19.587], [5.846, 6.532, 21.664], [8.823, 2.358, 17.587], [0.602, 5.115, 22.147], [2.35, 3.998, 21.866], [7.6, 8.921, 23.687], [0.6, 3.677, 23.681], [7.697, 0.048, 20.106], [9.349, 7.776, 23.255], [6.116, 0.124, 17.774], [3.384, 9.684, 15.13], [7.328, 8.118, 19.16], [3.732, 4.965, 19.978], [4.206, 2.398, 18.988], [9.564, 8.616, 19.653], [4.1, 10.367, 22.163], [0.498, 10.362, 20.078], [9.352, 6.528, 21.668], [7.449, 4.142, 18.307], [7.601, 10.368, 22.165], [5.851, 4.003, 21.868], [7.601, 1.235, 23.64], [2.35, 2.53, 23.263], [0.6, 10.367, 22.164], [9.354, 3.998, 21.864], [7.603, 5.115, 22.144], [0.603, 1.233, 23.64], [4.098, 8.919, 23.683], [9.255, 1.297, 19.358], [4.101, 1.233, 23.639], [7.433, 2.531, 19.61], [1.064, 7.986, 19.913], [8.266, 0.022, 15.764], [2.331, 3.509, 17.718], [5.851, 9.257, 21.876], [7.603, 3.677, 23.678], [5.85, 1.284, 21.681], [5.849, 7.775, 23.254], [0.617, 8.472, 15.929], [0.2, 3.298, 17.128], [9.522, 9.458, 13.65], [4.1, 5.114, 22.146], [2.349, 9.253, 21.872], [7.276, 5.312, 19.949], [9.351, 1.279, 21.682], [4.759, 7.946, 16.89], [7.598, 6.48, 23.618], [1.02, 4.857, 19.99], [2.323, 3.235, 19.708], [9.374, 10.023, 18.176], [3.881, 1.66, 16.164], [4.099, 3.676, 23.679], [9.946, 6.622, 16.642], [2.532, 8.078, 16.369], [5.905, 1.131, 19.483], [6.06, 2.912, 17.258], [2.739, 9.675, 17.674], [6.073, 6.372, 15.096], [4.521, 10.174, 16.758], [3.841, 7.75, 19.59], [3.333, 6.526, 15.389], [2.489, 4.744, 15.088], [0.643, 4.858, 15.847], [7.524, 1.827, 16.081], [7.75, 8.976, 14.505], [4.256, 2.966, 17.16], [0.477, 2.449, 19.142], [7.625, 9.256, 17.41], [8.455, 7.796, 16.011], [4.995, 6.316, 16.245], [7.714, 2.961, 14.546], [5.409, 3.203, 13.34], [2.636, 1.286, 14.379], [9.694, 7.151, 18.442]]}, "structure_after_r2SCAN": {"cell_angstrom": [10.5, 10.5, 29.0], "elements": "O Si O Si O O Si Si O Si O Si O O O O Si O O O O Si Si O O O Si O O O O O Si O O O O Si O O O O Si O O Si Si Si O O O Si O O Si O O O O O O Si Si O O O O O Si Si Si Si O Hf O O Hf O O O Hf Hf O O O Hf O Hf O Hf O O Hf O O O O Hf O O O O O Hf Hf O O Hf Hf O O Hf Hf O Hf O O Hf O O O O O O O O Hf O Hf O Hf O O O O O O Hf O O O Hf Hf Hf O O O Mg O O Mg O Mg Mg V O Mg O V O O Mg O", "tags": "0011100001111100010101111001100101010111011010111111001101100000000000111122222221121211112122221211111121212222222221211112222111221212111121111111111111111111111", "positions_angstrom": [[10.264, 2.8, 5.59], [2.263, 7.018, 7.135], [2.886, 3.319, 13.704], [8.468, 1.642, 11.122], [3.335, 9.155, 10.35], [3.798, 2.827, 8.38], [10.419, 5.594, 7.63], [8.931, 3.667, 6.099], [3.517, 6.931, 6.132], [4.607, 6.809, 12.342], [5.79, 2.06, 9.727], [4.24, 2.518, 9.896], [7.549, 4.731, 12.401], [5.565, 10.24, 10.953], [2.628, 7.058, 8.715], [5.298, 7.05, 7.956], [6.586, 6.3, 8.548], [9.55, 1.201, 12.197], [7.691, 7.498, 8.613], [8.665, 6.616, 10.859], [1.378, 5.684, 6.952], [10.537, 10.543, 12.697], [4.556, 9.603, 13.738], [9.176, 2.687, 10.131], [0.863, 10.228, 11.336], [4.754, 1.205, 6.438], [3.985, 2.627, 6.775], [7.866, 0.524, 10.095], [1.021, 0.567, 13.871], [5.816, 10.239, 8.409], [1.142, 0.468, 6.221], [4.171, 8.15, 13.107], [9.658, 3.0, 8.66], [3.814, 0.15, 12.697], [2.437, 2.69, 6.227], [4.084, 5.444, 13.079], [10.167, 6.987, 8.407], [7.272, 5.916, 11.363], [3.996, 3.605, 11.092], [6.055, 9.766, 14.225], [7.506, 3.908, 5.313], [1.215, 7.859, 10.576], [6.301, 0.512, 9.742], [3.308, 9.922, 7.531], [9.37, 5.064, 17.224], [5.055, 7.336, 6.368], [0.575, 9.29, 10.058], [9.041, 7.468, 9.5], [6.473, 5.558, 9.985], [7.291, 2.228, 12.01], [9.5, 8.938, 9.951], [4.073, 3.82, 12.722], [1.452, 8.335, 6.627], [1.031, 9.946, 8.627], [2.768, 7.66, 10.174], [3.385, 1.217, 10.348], [5.306, 8.948, 6.145], [3.741, 6.692, 10.982], [6.206, 6.919, 12.101], [5.923, 6.235, 5.503], [10.247, 4.506, 8.813], [1.723, 9.815, 7.205], [6.281, 4.722, 6.074], [6.855, 5.044, 7.563], [4.933, 3.802, 6.146], [8.547, 2.899, 7.482], [9.44, 5.187, 6.409], [0.447, 2.175, 8.075], [0.943, 2.064, 6.506], [4.836, 10.209, 7.103], [3.959, 10.42, 11.096], [7.076, 3.343, 13.172], [4.581, 4.645, 16.066], [10.396, 10.483, 15.584], [0.882, 6.956, 23.403], [0.877, 9.398, 23.464], [9.631, 3.01, 23.041], [2.628, 7.005, 21.444], [4.377, 6.955, 23.401], [2.629, 1.758, 21.46], [2.628, 8.251, 23.033], [2.534, 6.784, 19.303], [0.913, 1.782, 16.045], [9.628, 9.73, 21.651], [1.977, 6.978, 17.418], [6.131, 3.01, 23.042], [4.475, 10.897, 19.859], [6.147, 7.244, 19.284], [6.238, 5.988, 17.625], [2.797, 9.871, 19.394], [6.125, 7.009, 21.443], [9.114, 2.528, 17.365], [0.881, 5.592, 21.926], [2.629, 4.476, 21.644], [7.88, 9.398, 23.466], [0.879, 4.154, 23.46], [7.974, 0.451, 19.86], [9.628, 8.254, 23.034], [6.428, 0.518, 17.521], [3.588, 9.926, 15.023], [7.568, 8.482, 18.976], [4.032, 5.421, 19.771], [4.359, 2.788, 18.958], [9.846, 8.917, 19.464], [4.379, 10.844, 21.942], [0.777, 10.815, 19.859], [9.632, 7.006, 21.447], [7.717, 4.501, 18.197], [7.88, 10.846, 21.944], [6.13, 4.48, 21.647], [7.88, 1.712, 23.419], [2.629, 3.007, 23.042], [0.879, 10.844, 21.943], [9.633, 4.476, 21.642], [7.882, 5.592, 21.923], [0.882, 1.71, 23.419], [4.377, 9.396, 23.462], [9.565, 1.623, 19.17], [4.38, 1.71, 23.418], [7.833, 2.944, 19.505], [1.345, 8.419, 19.692], [8.449, 0.212, 15.609], [2.61, 3.842, 17.551], [6.13, 9.734, 21.654], [7.882, 4.155, 23.457], [6.13, 1.762, 21.46], [6.128, 8.252, 23.033], [0.861, 8.687, 15.777], [0.439, 3.542, 16.921], [9.681, 9.484, 13.571], [4.379, 5.592, 21.925], [2.628, 9.73, 21.651], [7.548, 5.735, 19.763], [9.63, 1.756, 21.461], [5.064, 8.232, 16.8], [7.877, 6.957, 23.397], [1.281, 5.296, 19.812], [2.543, 3.623, 19.589], [9.712, 10.259, 17.926], [4.1, 1.936, 16.161], [4.378, 4.153, 23.458], [10.22, 6.87, 16.523], [2.771, 8.361, 16.223], [6.198, 1.64, 19.21], [6.256, 3.144, 17.457], [2.993, 9.974, 17.481], [6.334, 6.71, 14.935], [4.812, 10.435, 16.579], [4.102, 8.175, 19.399], [3.613, 6.779, 15.325], [2.76, 5.024, 14.913], [0.912, 5.099, 15.684], [7.59, 1.927, 16.103], [7.912, 9.125, 14.392], [4.386, 3.3, 17.098], [0.731, 2.876, 18.954], [7.876, 9.533, 17.256], [8.709, 8.02, 15.93], [5.286, 6.612, 16.115], [7.731, 3.09, 14.581], [5.455, 3.278, 13.302], [2.552, 1.552, 14.606], [9.94, 7.403, 18.331]]}, "run_times": ["melt and quench of 2 cells with the learned potential PET-MAD, 64 runs (163 atoms): 3,228 to 6,364 s each on 4 vCPUs (AMD EPYC, Intel Xeon).", "r²SCAN relaxation, 128 runs (163 atoms): 107 to 753 s each on 16 vCPUs (AMD EPYC, Intel Xeon).", "HSE06 single point, 4 runs (163 atoms): 547 to 902 s each on 16 vCPUs (AMD EPYC, Intel Xeon)."]}